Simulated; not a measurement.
{"formula": "Na3La9O3(BO3)8", "space_group": "P-62m", "property": "band gap under pressure", "method": {"name": "r²SCAN, from cells of slightly less and more volume with the shape and atoms relaxed, at 0 K", "program": "dft", "known_error": "In our tests of r²SCAN on nine mostly stiff crystals without moments, the gap's dE/d ln V was on average 1.0 eV from the measured one and its dE/dP 7 meV per GPa, though a soft crystal's error per GPa can be many times that."}, "notes": ["The remaining notes are on the crystal's structure and ground state.", "The gap in r²SCAN is typically 20 to 30% too narrow, by our tests."], "values": {"gap_slope_with_pressure_meV_per_GPa": 37.7, "gap_slope_with_log_volume_eV": -4.37, "least_direct_gap_slope_with_log_volume_eV": -4.37, "hydrostatic_bulk_modulus_GPa": 116}, "structure": {"cell": {"a": 8.901, "c": 8.697}, "sites": [["Na", "3f", 0.3342, 0, 0], ["La", "3g", 0.2832, 0, 0.5], ["La", "6i", 0.652, 0, 0.2331], ["B", "2c", "1/3", "2/3", 0], ["B", "2e", 0, 0, 0.2081], ["B", "4h", "1/3", "2/3", 0.3227], ["O", "3g", 0.7427, 0, 0.5], ["O", "6i", 0.1552, 0, 0.2106], ["O", "6j", 0.1833, 0.6781, 0], ["O", "12l", 0.1794, 0.5134, 0.3169]], "relaxed_in": "r²SCAN", "starting_structure": "a measured one from the Crystallography Open Database"}, "ground_state": {"method": "r²SCAN", "program": "dft", "energy_above_hull_meV_per_atom": 0, "band_gap_eV": 4.54, "magnetic_order": "none"}, "notes_on_the_results": {"notes": ["With 2% less and more volume (steps of 0.02 in ln V), and the shape and atoms relaxed, the pressure changes by +2.43 and −2.21 GPa, which is a bulk modulus of 116 GPa. Each 1% of volume changes a by 0.25% and c by 0.51%.", "The r²SCAN gap changes by +83 meV when squeezed and by −91 meV when stretched, so dE/d ln V is −4.37 eV and dE/dP is 37.7 meV per GPa.", "The gap stays direct, so the least direct gap has nearly the same slope."]}, "run_times": {"this_property": ["r²SCAN relaxation in a fixed cell, 5 runs (47 atoms, 5×5×5 k-mesh): from 39 s (3 steps) to 82 s (5 steps) on 16 vCPUs (AMD EPYC), summing to 4.8 min.", "r²SCAN single point with band energies, 3 runs (47 atoms, 3×3×3 k-mesh, bands at 18 k-points): 17 to 19 s each on 16 vCPUs (AMD EPYC), summing to 55 s.", "Together these used 91 vCPU-minutes."]}}